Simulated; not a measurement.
{"formula": "Rb2Cu3AcF12", "space_group": "R-3m", "property": "magnetic ordering temperature, exchange couplings and magnons", "method": {"name": "r²SCAN linear response, with a classical Monte Carlo", "program": "The DFT code and UppASD 6.0.2", "known_error": "Our tests had too few crystals with such spins to give its error, but a weak ferromagnet's temperature can be over ten times too high."}, "notes": ["These values belong to the calculated collinear order, which may well not be the real one, and another order would have others.", "The spins are turned slightly, with all the electrons free to relax, and the energy is mapped on E = −Σ J e·e over pairs of unit vectors, so a positive J favours parallel spins.", "The response is on a k-mesh of 98 points, with 192 empty bands and a smearing of 0.05 eV.", "The Curie–Weiss temperature is much rougher than an ordering temperature, and can have the wrong sign where couplings compete.", "An element's sites are numbered as they come in the structure.", "The values leave out spin–orbit coupling.", "The remaining notes are on the crystal's structure and ground state.", "Without a U, r²SCAN can turn an insulating oxide or halide with moments into a metal.", "r²SCAN can give a metal moments that are too large, or that the real one lacks, and can choose the wrong order."], "caution": "Some of these results are doubtful; see the notes after them.", "structure": {"cell": {"a": 7.595, "c": 16.296}, "sites": [["Rb", "6c", 0, 0, 0.3939], ["Cu", "9d", 0.5, 0, 0.5], ["Ac", "3a", 0, 0, 0], ["F", "18h", 0.1219, 0.8781, 0.1428], ["F", "18h", 0.1496, 0.8504, 0.7191]], "relaxed_in": "r²SCAN", "starting_structure": "a calculated one from the Alexandria database"}, "values": {"curie_temperature_K": null}, "ground_state": {"method": "r²SCAN", "program": "dft", "energy_above_hull_meV_per_atom": 25, "magnetic_order": "ferromagnetic", "kind_of_order_is_decided_in_this_method": false}, "notes_on_the_results": {"notes": ["This response gave KCuF₃ over four times its measured temperature, so for a fluoride with spins on Cu none of the figures below is given as a value.", "In this calculation it is an insulator, with a gap of 0.20 eV. That is judged on a k-mesh, between whose points so narrow a gap may close. Its spins are Cu 1.33 μB, with what they induce around them. The moment on F1 (0.10 μB) counts as induced, and not as a spin.", "The chief couplings in meV, each with the first atom's number of such neighbours: Cu–Cu +13.0 (4 at 3.80 Å), +0.07 (4 at 5.86 Å), −0.33 (4 at 6.58 Å), −0.39 (4 at 7.60 Å), −0.24 (2 at 7.60 Å).", "All of one atom's couplings add up to: Cu +48.4 meV. The model fades them out between 7 and 14 Å, and each sum is of the faded ones, though the chief couplings are given whole.", "In the model this order is stable against every small turn, so no spiral, canting or other order lies lower.", "In a classical Monte Carlo (UppASD) it orders at 77 K, against 187 K in mean field. In one direction its order has next to no stiffness, since its layers or chains are hardly coupled or since couplings cancel, and a lone layer or chain of such spins never quite orders. So the Monte Carlo's figure is only an estimate: the temperature at which the order spreads across the finite sample that was simulated, or across one of its layers. Whether and where the real crystal orders would depend on its anisotropy and on quantum fluctuations, which are left out. The Curie–Weiss temperature is +187 K for these classical spins, and would be (S + 1)/S times that for quantum spins S with the same magnons.", "Magnons, by UppASD's linear spin-wave theory without anisotropy: their band is 114 meV wide, and the stiffness D of ħω = Dq² is 58 meV Å², the geometric mean of three principal values that run from 5.4 to 190. That is an exchange stiffness A of 0.34 pJ/m.", "The remaining notes are on the crystal's structure and ground state.", "The magnetic order is undecided, since the lowest states are too close to rank with confidence."]}, "run_times": {"this_property": ["r²SCAN single point (18 atoms, 4×4×4 k-mesh, spin-polarised, light settings): 42 s on 4 vCPUs (Intel Xeon).", "r²SCAN single point with exchange couplings (18 atoms, 98 k-points, spin-polarised): 91 s on 16 vCPUs (AMD EPYC).", "UppASD, classical Heisenberg Monte Carlo temperature scan with the model's ground state and spin waves (3 spins and 204 couplings per cell, supercells of some thousands of spins): 17 s on 16 vCPUs (Intel Xeon).", "Together these used 32 vCPU-minutes."]}}